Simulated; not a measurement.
{"formula": "Ba2BiPuO6", "space_group": "C2/m", "property": "relaxed structure and formation energy", "method": {"name": "r²SCAN+U (U = 1 eV on Pu)", "program": "dft", "known_error": "On 18 oxides and halides of Np and Pu in our tests, each left out of the fit of its elements' energies, it missed measured formation enthalpies by 0.04 eV per atom on average, but, partly against estimated enthalpies, it put some halides 0.05 to 0.27 too low."}, "notes": ["A learned potential took the relaxation's first steps, and DFT finished it. No distortion of lower symmetry was looked for, except any that an order of spins or orbitals brings, so the crystal may be unstable against one.", "The values with spin–orbit coupling rest on a further run, with no atom moved and the spins started along c. All the others leave it out. Without spin–orbit coupling, the formation energy of a compound of Pb or Bi is probably too low.", "The hull is built from a list of measured and predicted phases of these elements, in the same method. Most of those were relaxed by a learned potential and then loosely by DFT, which in a few left the potential's cell as it was.", "The energies of the metals with a U, and of O₂, F₂ and Cl₂, each have a shift that is fitted to measured formation enthalpies.", "The density takes Pu's mass number as 244.", "A label such as O1 counts that element's sites, in the structure's order.", "The formation energy is relative to bcc Ba, rhombohedral Bi, Pu's fitted energy and O₂'s fitted energy.", "The moments on plutonium are the spins alone, without the orbital moment, which opposes the spin and is usually as large or larger. The real moments on plutonium, and their order, may be quite different, or they may vanish.", "Plutonium has no stable isotope, so this crystal is radioactive.", "Its gap is called direct or indirect in the zone of the magnetic cell, which is twice as large as the crystal's primitive cell and folds its bands.", "The formation energy isn't corrected for spin–orbit coupling.", "In our tests on NpO₂ and PuO₂, the gap in r²SCAN+U was 0.9 to 1.4 eV too narrow (against the measured gaps in McCleskey et al., J. Appl. Phys. 113, 013515, 2013).", "With spin–orbit coupling a gap in r²SCAN+U is usually too narrow, so it needn't be nearer the real one than the gap without.", "r²SCAN+U can choose the wrong magnetic order, or give one to a crystal that really has none."], "caution": "Some of these results are doubtful; see the notes after them.", "structure": {"cell": {"a": 10.724, "b": 6.195, "c": 6.263, "beta": 125.48}, "sites": [["Ba", "4i", 0.2497, 0, 0.7406], ["Bi", "2a", 0, 0, 0], ["Pu", "2d", 0, 0.5, 0.5], ["O", "4i", 0.2617, 0, 0.18], ["O", "8j", 0.0459, 0.259, 0.3077]], "relaxed_in": "r²SCAN+U (U = 1 eV on Pu)", "before_relaxation": {"source": "a calculated one, made by putting other elements into a structure from the Materials Project or the Crystallography Open Database and relaxing it with the learned potential PET-OMat", "space_group": "C2/m", "cell": {"a": 10.828, "b": 6.257, "c": 6.312, "beta": 125.52}, "sites": [["Ba", "4i", 0.2499, 0, 0.7394], ["Bi", "2a", 0, 0, 0], ["Pu", "2d", 0, 0.5, 0.5], ["O", "4i", 0.2636, 0, 0.1834], ["O", "8j", 0.0455, 0.2603, 0.3087]]}}, "values": {"formation_energy_eV_per_atom": -2.744, "energy_above_hull_meV_per_atom": 0, "band_gap_eV": 1.65, "gap_is_direct": true, "least_direct_gap_eV": 1.65, "density_g_per_cm3": 8.07, "volume_Å3_per_atom": 16.94, "magnetic_order": "antiferromagnetic", "kind_of_order_is_decided_in_this_method": true, "net_moment_μB_per_formula_unit": 0.0, "band_gap_with_spin_orbit_eV": 1.5, "dimensions_of_bonding": 3, "is_polar": false, "nearest_neighbours_Å": {"Pu–O": 2.15, "Bi–O": 2.33, "Ba–O": 2.68}, "neighbours": {"Ba": "11 O (5 at 2.68 to 2.81 and 6 at 3.15 to 3.44 Å) [1 more O at 3.59 Å]", "Bi": "6 O (4 at 2.33 and 2 at 2.34 Å) [BiO₆ octahedron]", "Pu": "6 O at 2.15 Å [PuO₆ octahedron]", "O1": "1 Pu at 2.15 Å, 1 Bi at 2.34 Å and 3 Ba (1 at 2.68 and 2 at 3.15 Å)", "O2": "1 Pu at 2.15 Å, 1 Bi at 2.33 Å and 4 Ba (2 at 2.80 to 2.81 and 2 at 3.41 to 3.44 Å)"}, "shortest_distances_of_other_pairs_Å": {"Ba–Pu": 3.76, "Ba–Bi": 3.78}, "lowest_mixture_of_other_formulas": [{"formula": "Ba2Bi2O5", "space_group": "P2_1/c", "share_of_atoms": 0.45, "formation_energy_eV_per_atom": -2.173, "structure_is_from": "the Materials Project"}, {"formula": "Ba2PuO5", "space_group": "C2/c", "share_of_atoms": 0.4, "formation_energy_eV_per_atom": -3.037, "structure_is_from": "Alexandria"}, {"formula": "PuO2", "space_group": "Fm-3m", "share_of_atoms": 0.15, "formation_energy_eV_per_atom": -3.613, "structure_is_from": "the Materials Project"}], "energy_above_that_mixture_meV_per_atom": -10}, "notes_on_the_results": {"notes": ["Through its 11 O, Ba shares faces with 4 Ba, 3 Bi and 3 Pu, edges with 2 Ba, 1 Bi and 1 Pu, and corners with 10 Ba. Through its 6 O, Bi shares faces with 6 Ba, edges with 2 Ba, and corners with 6 Pu. Through its 6 O, Pu shares faces with 6 Ba, edges with 2 Ba, and corners with 6 Bi.", "Another structure of this formula, one from OQMD in space group I4/m, lies 5 meV per atom above the crystal, which counts as a tie, and has nearly the same volume.", "Occupations of the f shells' natural orbitals, out of 1 for each spin, with U = 1 eV on Pu: Pu, majority 0.99 × 3, 0.34, 0.33, 0.32, 0.01 and minority 0.20 × 2, 0.19, 0.07 × 3, 0.00. These 5f orbitals are found without spin–orbit coupling, which would mix them, so the real states are combinations of them.", "The electrons with a U may settle in several states, and this is the lowest that a search found in this cell."]}, "run_times": {"relaxation_and_ground_state": ["r²SCAN+U single point, 12 runs: from 15 s (10 atoms, 48 k-points, spin-polarised, light settings) to 2.1 min (10 atoms, 60 k-points, spin-polarised) on 4 vCPUs, summing to 8.7 min.", "r²SCAN+U single point, 5 runs (spin-polarised): from 8 s (20 atoms, 24 k-points, light settings) to 49 s (10 atoms, 6×6×6 k-mesh) on 16 vCPUs, summing to 2.1 min.", "r²SCAN+U search for the lowest filling of the orbitals, 2 runs (spin-polarised, light settings): 33 s (20 atoms, 15 k-points) and 3.5 min (10 atoms, 16 k-points) on 4 vCPUs.", "r²SCAN+U relaxation (10 atoms, 60 k-points, spin-polarised, 7 steps): 51 s on 16 vCPUs (Intel Xeon).", "r²SCAN+U single point with band energies, 3 runs (20 atoms, spin-polarised): from 25 s (24 k-points, bands at 8 k-points) to 40 s (108 k-points, bands at 32 k-points) on 16 vCPUs, summing to 93 s.", "r²SCAN+U+SOC single point with band energies, 2 runs (20 atoms, 24 k-points): 4.0 min (bands at 8 k-points) and 15 min (with a search for the band edges over many further k-points) on 16 vCPUs (Intel Xeon).", "Together these used 7.0 vCPU-hours."]}}